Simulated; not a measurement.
{"step": "CCN* → CN* + C*", "face": "Ir(211)", "about": "Part of a survey of atoms and small clusters of C, B, Si and P, some with N or O, which a precursor or co-reactant might leave in the thermal atomic layer deposition of Ir on itself. The slab was cut from the crystal at rev-vdW-DF2's lattice (a = 3.859 Å), and is 8.5 Å thick, with its lowest 50% of atoms held. It has (111) terraces three atoms wide, between (100) steps. In rev-vdW-DF2's tests of this slab with Cl, CO and an adatom, a finer k-mesh than the energies' moved an energy of adsorption by up to 0.008 eV (0.4%), a wider cell (where the site was the same) by 0.009 eV (0.5%), and more held layers by 0.02 eV (1.2%), where the percentages are of those energies' mean size.", "method": "Plane-wave PAW DFT in our DFT code. rev-vdW-DF2 made the structures and vibrations, from starts that learned potentials proposed, and r²SCAN+rVV10, optB88-vdW and RPBE are single points on those structures. optB88-vdW is close kin to rev-vdW-DF2, so their agreement shows little, and RPBE has no dispersion, so it binds large fragments too weakly. A star marks what is adsorbed. Each fragment is alone in its cell on a clean face, where a film that grows is crowded and rough. Energies are electronic, with no zero-point energy unless they say so. The slab is Ir72, with its lowest 36 atoms held, in a cell of 1.09 nm² by 25 Å, with a dipole correction. Its k-mesh is 2×2 shifted for structures and 3×3 shifted for energies, which are extrapolated from a Gaussian smearing of 0.2 eV. Each energy had a search for lower electronic states. rev-vdW-DF2's also tested for a magnet, and the other methods have spin only where it found one. Wavenumbers are with the slab held still, so by the reduced mass the stretch of a bond to one of its atoms is too low, by up to about half where that atom is much the lighter. Reactants and products are each at their lowest found, and apart, from runs that aren't among those timed here. Atoms count as bonded within 1.22 times the sum of their covalent radii plus 0.1 Å, and hollows of different stacking aren't told apart.", "search": "The learned potential PET-MAD began 18 scans and 40 guesses with the bonds half made, and refined the lowest, which it also tried at 24 other places. Another learned potential climbed from 32 copies of the lowest tops. DFT tried 2 of the lowest paths, and a lower one may exist. Moves between sites and conformers are taken to be faster than the step. One calculator jumped between all these structures, which is the likely cause of any warning on its trajectory's energy.", "known_errors": ["Against 15 barriers of small molecules on Ru, Rh, Ir and NiAl, derived from measurements (three are those of functionals that match molecular beams, one of them RPBE), the mean absolute error was 0.41 eV (46% of the mean size) in rev-vdW-DF2, 0.50 (55%) in r²SCAN+rVV10, 0.35 (39%) in optB88-vdW and 0.16 (18%) in RPBE. On average rev-vdW-DF2 put the 7 from the gas 0.56 eV (77%) too low, the 5 splittings on the surface 0.29 eV (31%) too low and the 3 recombinations 0.28 eV (22%) too high. In rev-vdW-DF2, 29 differences between them of over 0.2 eV (0.87 on average) were 58% off, and 86% had the right sign. So rev-vdW-DF2 missed our pass mark (0.2 eV and 25%, with differences under 50% off and 85% right in sign). RPBE met it. Trends between faces are barely tested. No measured case had a halogen, a precursor or a large ligand, or was on Mo or a silicide.", "No measured case had B, Si, P, a bare cluster or a C–C scission, and the error in an energy of formation grows with each atom.", "A random 162 steps were searched again on PET-MAD alone, about three times as hard and from another seed. In rev-vdW-DF2 its top was over 0.1 eV lower (about 14% of a typical barrier) in 24, and that much higher in 11. Only 10 of the lower ones were converged saddles that lead to the products, and those were at most 0.5 eV lower.", "As a test of the program alone, VASP made r²SCAN+rVV10 single points on the same structures for 1099 steps of smaller fragments without spin. Its barriers differed from our DFT code's by a mean 0.004 eV (0.6% of their mean size), and by at most 0.03."], "outcome": "The top is a saddle that was converged on DFT's forces, with a negative curvature along its mode. DFT relaxations from its two sides gave the structures before and after it. Those could stop at 0.05 eV/Å, so either may be a shelf and no true minimum.", "top_above_the_reactants_eV": {"rev-vdW-DF2": 0.96, "r²SCAN+rVV10": 0.93, "optB88-vdW": 1.0, "RPBE": 0.91, "range": "0.09 eV, 9% of their mean size (0.07 eV without RPBE)"}, "reaction_energy_eV": {"rev-vdW-DF2": -0.61, "r²SCAN+rVV10": -0.76, "optB88-vdW": -0.48, "RPBE": -0.49, "range": "0.28 eV, 48% of their mean size (0.28 eV without RPBE)", "signs": "agree"}, "rates": {"about": "By transition-state theory, at kT/h over the highest in free energy of the top and the two sides, with no tunnelling, diffusion or count of equivalent paths. Where two fragments meet, a constant is per site, and is to be multiplied by both coverages. The adsorbate's atoms vibrate harmonically on a rigid slab, with imaginary modes and those under 50 cm⁻¹ raised to that, which understates the entropy of what is loosely bound.", "°C": [200, 300, 400], "forward": {"rev-vdW-DF2_zero_point_change_to_the_top_eV": -0.07, "rev-vdW-DF2_prefactor_over_the_top_at_300_°C_per_s": "6.1e+12", "log10_rate_constant_per_s": {"rev-vdW-DF2": [3.3, 5.0, 6.2], "r²SCAN+rVV10": [3.6, 5.2, 6.4], "optB88-vdW": [2.8, 4.6, 5.9], "RPBE": [3.8, 5.4, 6.6], "range": [1.0, 0.8, 0.7], "range_without_RPBE": [0.8, 0.6, 0.5]}}, "backward": {"rev-vdW-DF2_zero_point_change_to_the_top_eV": -0.03, "rev-vdW-DF2_prefactor_over_the_top_at_300_°C_per_s": "2.0e+13", "log10_rate_constant_per_s": {"rev-vdW-DF2": [-3.1, -0.2, 1.9], "r²SCAN+rVV10": [-4.4, -1.3, 1.0], "optB88-vdW": [-2.2, 0.6, 2.5], "RPBE": [-1.3, 1.3, 3.2], "range": [3.1, 2.6, 2.2], "range_without_RPBE": [2.2, 1.9, 1.5]}}}, "in_rev-vdW-DF2": {"apart": {"CCN*": "C to 3 Ir; N to 1 Ir", "C*": "C to 3 Ir", "CN*": "C to 3 Ir; N to 2 Ir"}, "along_the_path": {"before": {"eV_against_the_top_on_the_structures_mesh": -0.86, "parting_C1–C2_Å": 1.45, "bonded": "C to 3 Ir; C to 2 Ir; N to 1 Ir"}, "top": {"eV_against_the_top_on_the_structures_mesh": 0.0, "parting_C1–C2_Å": 2.06, "bonded": "C to 3 Ir; C to 2 Ir; N to 1 Ir"}, "after": {"eV_against_the_top_on_the_structures_mesh": -0.67, "parting_C1–C2_Å": 3.23, "bonded": "C to 3 Ir; C to 2 Ir; N to 1 Ir"}}, "at_the_top": {"bonds_to_the_slab_Å": {"C1–Ir(s)": [1.95, 2.0, 2.01], "C2–Ir(s)": [2.0, 2.23], "N3–Ir(s)": [2.09]}, "own_bonds_Å": {"C2–N3": 1.24}, "bader_charge_e": -0.89, "bader_charges_e": {"C1": -0.4, "C2": 0.53, "N3": -1.01}, "work_function_eV": {"clean": 5.53, "with_it": 5.82}, "d_band_centre_of_the_bonded_atoms_when_clean_eV": -2.1, "largest_move_of_a_slab_atom_Å": 0.15, "wavenumbers_cm-1": "463i 190 279 360 436 452 488 558 1571", "structure_Å": "C1 0.00 0.00 0.05; C2 -1.16 -1.24 1.22; N3 -0.45 -2.01 1.88; Ir(s) -1.34 0.56 -1.32; Ir(s) 0.84 -1.24 -1.28; Ir(s) 1.19 1.41 -0.58; Ir(s) -0.58 -3.08 0.10; Ir(s) -2.80 -1.20 0.08"}}, "run_times": ["a search for a fragment's poses with the learned potential PET-MAD (75 atoms): 337 s on 16 vCPUs (AMD EPYC).", "a search for a step's saddles with the learned potential PET-MAD (75 atoms): 852 s on 16 vCPUs (Intel Xeon).", "rev-vdW-DF2 search for a saddle and its ends in our DFT code, with the learned potential PET-MAD choosing the steps (75 atoms): 771 s on 16 vCPUs (Intel Xeon).", "rev-vdW-DF2 relaxation of a slab in our DFT code (72 atoms): 37 s on 16 vCPUs (AMD EPYC).", "rev-vdW-DF2 single point on a slab in our DFT code, with a search for lower electronic states, 3 runs (72 to 75 atoms): 23 to 357 s each on 16 vCPUs (AMD EPYC).", "r²SCAN+rVV10 single point on a slab in our DFT code, with a search for lower electronic states, 2 runs (72 to 75 atoms): 120 to 373 s each on 16 vCPUs (AMD EPYC, Intel Xeon).", "optB88-vdW single point on a slab in our DFT code, with a search for lower electronic states, 2 runs (72 to 75 atoms): 48 to 111 s each on 16 vCPUs (AMD EPYC, Intel Xeon).", "RPBE single point on a slab in our DFT code, with a search for lower electronic states, 2 runs (72 to 75 atoms): 37 to 45 s each on 16 vCPUs (AMD EPYC).", "searches for saddles and their ends with a learned potential, and not DFT (75 atoms): 14 s on one shared H100.", "rev-vdW-DF2 force constants of an adsorbate by finite differences in our DFT code (75 atoms): 956 s on 16 vCPUs (Intel Xeon)."]}